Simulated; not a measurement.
{"formula": "HfGeO4", "space_group": "I4_1/a", "property": "surface energy and band edges", "of": {"face": "(0 0 1)", "termination": "2 O, with HfGe at 0.86 Å beneath it as cut"}, "method": {"name": "r²SCAN on a slab, with HSE06 for the band edges that are marked so", "program": "our DFT code", "known_error": "In our tests on ten faces, ionisation energies were on average 0.4 eV off in HSE06 and 0.8 in r²SCAN, and up to 1.1 and 1.7 too low (MgO), and seven faces' affinities 0.3 and 0.4 eV off on average, and up to 0.9 and 1.2; the surface energy is untested."}, "notes": ["The band edges are the crystal's own, and leave out the face's states in the gap.", "The cut breaks 17.0 Hf–O (2.26 Å) bonds per nm², for the two new faces together.", "The slab is bare and stoichiometric. A learned potential (PET-OMat) chose its cut and starting positions, from which r²SCAN relaxed it, with its middle held. A reconstruction may have been missed.", "The values leave out spin–orbit coupling.", "The remaining notes are on the crystal's structure and ground state.", "The gap in r²SCAN is typically 20 to 30% too narrow, by our tests."], "structure": {"origin_choice": 2, "cell": {"a": 4.854, "c": 10.52}, "sites": [["Hf", "4a", 0, 0.25, 0.125], ["Ge", "4b", 0, 0.25, 0.625], ["O", "16f", 0.1725, 0.0182, 0.2933]], "relaxed_in": "r²SCAN", "starting_structure": "a measured one from the Crystallography Open Database", "slab": {"atoms": 36, "thickness_A": 15.8, "surface_cell": {"a": 4.85, "b": 4.85, "gamma": 90.0}}}, "values": {"surface_energy_J_per_m2": 1.19, "ionisation_energy_eV": 8.06, "electron_affinity_eV": 3.06, "ionisation_energy_hse06_eV": 8.85, "electron_affinity_hse06_eV": 2.64, "gap_at_face_eV": 4.55, "filled_surface_states_above_valence_top_eV": 0.17, "empty_surface_states_below_conduction_bottom_eV": 0.27, "tensile_surface_stress_averaged_over_directions_N_per_m": 3.7, "outer_atoms_move_out_from_slab_middle_A": {"O": 0.02}}, "ground_state": {"method": "r²SCAN", "program": "our DFT code", "energy_above_hull_meV_per_atom": 0, "magnetic_order": "none"}, "notes_on_the_results": {"notes": ["The remaining notes are on the crystal's structure and ground state.", "An estimate puts this formula's other structure higher. It rests on a stored DFT result in VASP's r²SCAN+D4, shifted by a fit to the scale of our DFT code's r²SCAN. Only the shift depends on a structure that a learned potential relaxed."]}, "run_times": {"this_property": ["The learned potential PET-OMat, first guess at the structure, which DFT may not use (12 atoms): 10 s on 4 vCPUs (AMD EPYC).", "The learned potential PET-OMat, screening and relaxations of candidate slabs, 3 runs (at most 128 atoms): from 75 s (1 face) to 6.8 min (12 faces) on 16 vCPUs, summing to 10 min.", "Our DFT code, r²SCAN relaxation in a fixed cell, 8 runs (cell with vacuum): from 24 s (24 atoms, 16 k-points, 6 steps) to 4.7 min (60 atoms, 9 k-points, 9 steps) on 16 vCPUs (AMD EPYC), summing to 16 min.", "Our DFT code, r²SCAN single point, 8 runs: from 3 s (12 atoms, 5×5×5 k-mesh) to 16 s (24 atoms, 25 k-points, cell with vacuum) on 4 vCPUs (AMD EPYC), summing to 77 s.", "Our DFT code, r²SCAN single point, 7 runs (cell with vacuum): from 13 s (36 atoms, 20 k-points) to 28 s (60 atoms, 20 k-points) on 16 vCPUs (AMD EPYC), summing to 2.7 min.", "Our DFT code, r²SCAN single point with band energies, 4 runs (cell with vacuum): from 25 s (36 atoms, 25 k-points, bands at 38 k-points) to 66 s (60 atoms, 20 k-points, bands at 29 k-points) on 16 vCPUs (AMD EPYC), summing to 3.6 min.", "Our DFT code, r²SCAN single point with band energies, 2 runs (12 atoms, bands at 1 k-point): 3 s (4×4×4 k-mesh) and 3 s (75 k-points) on 4 vCPUs (AMD EPYC).", "Our DFT code, HSE06 single point with band energies (12 atoms, 4×4×4 k-mesh, bands at 2 k-points): 30 s on 16 vCPUs (AMD EPYC).", "Our DFT code, HSE06 single point, 4 runs (cell with vacuum): from 59 s (24 atoms, 9 k-points) to 4.4 min (36 atoms, 4 k-points) on 16 vCPUs (AMD EPYC), summing to 9.5 min.", "Together these used 11 vCPU-hours.", "These runs were for 4 cuts of its faces together."]}}